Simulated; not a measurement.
{"formula": "Cs4K3LiBr8", "space_group": "R-3m", "property": "band gap", "method": {"name": "HSE06, without phonons or spin–orbit coupling, but for the values that name the coupling", "program": "dft"}, "notes": ["Whether the gap is direct is left open, since the calculated cell is nearly 4 copies of a smaller one, whose bands it folds together.", "The change that spin–orbit coupling makes to the gap is from HSE06 made self-consistent with it."], "values": {"band_gap_eV": 5.34, "gap_type": null, "least_direct_gap_eV": null, "band_gap_with_spin_orbit_eV": 5.18}, "structure": {"cell": {"a": 9.437, "c": 23.997}, "sites": [["Cs", "3a", 0, 0, 0], ["Cs", "9e", 0.5, 0, 0], ["K", "9d", 0.5, 0, 0.5], ["Li", "3b", 0, 0, 0.5], ["Br", "6c", 0, 0, 0.2401], ["Br", "18h", 0.1568, 0.8432, 0.5696]], "relaxed_in": "r²SCAN+rVV10", "starting_structure": "a calculated one from the Alexandria database"}, "ground_state": {"method": "r²SCAN+rVV10", "program": "dft", "energy_above_hull_meV_per_atom": 68, "band_gap_eV": 4.69, "magnetic_order": "none"}, "notes_on_the_results": {"notes": ["The remaining notes are on the crystal's structure and ground state.", "The crystal's relaxation began in space group C2/m with 16 atoms in the primitive cell, and ended within 0.03 Å of the higher symmetry of space group R-3m."], "on_the_method": {"known_error": "In our tests on ten ionic halides to which it gave 4 to 6 eV, HSE06 was 1.1 to 2.6 eV narrower than the measured band gap."}}, "run_times": {"this_property": ["HSE06 single point (16 atoms, 2×2×2 k-mesh): 11 s on 16 vCPUs (Intel Xeon).", "r²SCAN+SOC single point with band energies (16 atoms, 16 k-points, with a search for the band edges over many further k-points): 26 s on 16 vCPUs (Intel Xeon).", "HSE06 single point with band energies (16 atoms, 6 k-points, bands at 4 k-points): 32 s on 16 vCPUs (Intel Xeon).", "HSE06+SOC single point (16 atoms, 6 k-points): 44 s on 16 vCPUs (Intel Xeon).", "r²SCAN single point (16 atoms, 16 k-points): 13 s on 4 vCPUs (Intel Xeon).", "r²SCAN single point (16 atoms, 4×4×4 k-mesh): 9 s on 16 vCPUs (Intel Xeon).", "r²SCAN single point with band energies (16 atoms, 16 k-points, bands at 51 k-points): 16 s on 16 vCPUs (Intel Xeon).", "r²SCAN single point with band energies (16 atoms, 16 k-points, bands at 5 k-points): 20 s on 4 vCPUs (Intel Xeon).", "Together these used 39 vCPU-minutes."]}}